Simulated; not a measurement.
{"formula": "Ba3Pd2Bi7", "space_group": "Cmmm", "property": "relaxed structure and formation energy", "method": {"name": "r²SCAN+rVV10", "program": "dft", "known_error": "On compounds with a large volume per atom in our tests, it missed measured formation enthalpies by 0.06 eV per atom and volumes by 1.7% on average. Its competing phases and elements may have used any of our builds. Put on one zero, their energies agreed within 0.13 meV per atom in nine of ten, but about one magnetic run in fifty ended in another state."}, "notes": ["A learned potential took the relaxation's first steps, and DFT finished it. No distortion of lower symmetry was looked for, except any that an order of spins or orbitals brings, so the crystal may be unstable against one.", "The values with spin–orbit coupling rest on a further run, with no atom moved. All the others leave it out.", "The hull is built from a list of measured and predicted phases of these elements, in the same method. Most of those were relaxed by a learned potential and then loosely by DFT, which in a few left the potential's cell as it was.", "In our tests the cohesive energies of 22 transition metals missed by 0.4 eV per atom on average, and a compound carries its elements' errors in proportion.", "Without spin–orbit coupling, which lowers free atoms of Tl, Pb, Bi and Po, the cohesive energy is too high.", "The states at the Fermi level are averaged over about 0.1 eV.", "A label such as Ba1 counts that element's sites, in the structure's order.", "The formation energy is relative to bcc Ba, fcc Pd (ferromagnetic in r²SCAN+rVV10, unlike the real metal; the moments lower that metal by about 10 meV per Pd atom) and rhombohedral Bi.", "Our list of phases has no other structure of this formula, so none was compared."], "structure": {"cell": {"a": 5.113, "b": 29.48, "c": 5.028}, "sites": [["Ba", "2a", 0, 0, 0], ["Ba", "4j", 0, 0.3167, 0.5], ["Pd", "4i", 0, 0.1269, 0], ["Bi", "2c", 0.5, 0, 0.5], ["Bi", "4i", 0, 0.2208, 0], ["Bi", "4i", 0, 0.4121, 0], ["Bi", "4j", 0, 0.0865, 0.5]], "relaxed_in": "r²SCAN+rVV10", "before_relaxation": {"source": "a calculated one from the Alexandria database", "space_group": "Cmmm", "cell": {"a": 5.175, "b": 30.091, "c": 5.07}, "sites": [["Ba", "2a", 0, 0, 0], ["Ba", "4j", 0, 0.3167, 0.5], ["Pd", "4i", 0, 0.1276, 0], ["Bi", "2c", 0.5, 0, 0.5], ["Bi", "4i", 0, 0.2207, 0], ["Bi", "4i", 0, 0.4119, 0], ["Bi", "4j", 0, 0.0865, 0.5]]}}, "values": {"formation_energy_eV_per_atom": -0.673, "energy_above_hull_meV_per_atom": 42, "cohesive_energy_eV_per_atom": 3.46, "band_gap_eV": 0.0, "states_at_fermi_level_per_eV_per_atom": 0.57, "unenhanced_sommerfeld_coefficient_mJ_per_K2_per_mol_of_atoms": 1.35, "density_g_per_cm3": 9.15, "volume_Å3_per_atom": 31.58, "magnetic_order": "none", "formation_energy_with_spin_orbit_eV_per_atom": -0.672, "band_gap_with_spin_orbit_eV": 0.0, "states_at_fermi_level_with_spin_orbit_per_eV_per_atom": 0.55, "dimensions_of_bonding": 3, "is_polar": false, "nearest_neighbours_Å": {"Pd–Bi": 2.77, "Ba–Bi": 3.58}, "neighbours": {"Ba1": "12 Bi (4 at 3.58, 4 at 3.59 and 4 at 3.64 Å) and 2 Pd at 3.74 Å", "Ba2": "10 Bi at 3.75 to 3.83 Å and 4 Pd at 3.95 Å", "Pd": "5 Bi (1 at 2.77, 2 at 2.78 and 2 at 2.80 Å) and 5 Ba (1 at 3.74 and 4 at 3.95 Å)", "Bi1": "4 Ba at 3.59 Å and 8 Bi at 3.61 Å [cuboctahedron]", "Bi2": "1 Pd at 2.77 Å, 2 Bi at 3.08 Å and 6 Ba (4 at 3.75 and 2 at 3.78 Å)", "Bi3 and Bi4": "2 Pd at 2.78 to 2.80 Å (129 to 132° apart), 6 Bi at 3.59 to 3.61 Å and 4 Ba at 3.58 to 3.83 Å"}, "lowest_mixture_of_other_formulas": [{"formula": "BaPdBi2", "space_group": "Cmcm", "share_of_atoms": 0.5, "formation_energy_eV_per_atom": -0.762, "structure_is_by_analogy": true}, {"formula": "BaBi2", "space_group": "P2_1/m", "share_of_atoms": 0.375, "formation_energy_eV_per_atom": -0.817, "structure_is_by_analogy": true}, {"formula": "PdBi2", "space_group": "Fm-3m", "share_of_atoms": 0.125, "formation_energy_eV_per_atom": -0.222, "structure_is_from": "Alexandria"}], "energy_above_that_mixture_meV_per_atom": 42}, "notes_on_the_results": {"notes": ["The PdBi₂ in the mixture lies 8 meV per atom below a measured form, which is in space group C2/m (COD 9012855).", "The relaxed crystal is itself among the listed phases, one from Alexandria.", "No lower state came from starting with parallel or opposed spins."]}, "run_times": {"relaxation_and_ground_state": ["The learned potential PET-MAD, first guess at the structure, which DFT may not use (12 atoms): 12 s on 4 vCPUs (Intel Xeon).", "r²SCAN+rVV10 single point, 8 runs: from 12 s (12 atoms, 100 k-points, light settings) to 93 s (24 atoms, 50 k-points, spin-polarised, light settings) on 4 vCPUs, summing to 6.0 min.", "r²SCAN+rVV10 single point, 3 runs (spin-polarised, light settings): from 6 s (12 atoms, 96 k-points) to 20 s (24 atoms, 60 k-points) on 16 vCPUs (AMD EPYC), summing to 35 s.", "r²SCAN+rVV10 single point (24 atoms, 60 k-points, spin-polarised, light settings): 4 s on one H100 GPU.", "r²SCAN+rVV10 relaxation (12 atoms, 96 k-points, 5 steps): 35 s on 4 vCPUs (Intel Xeon 6975P-C).", "r²SCAN+rVV10 relaxation (12 atoms, 240 k-points, 5 steps): 15 s on 16 vCPUs (AMD EPYC).", "r²SCAN+rVV10 single point with band energies (12 atoms, 120 k-points, bands at 125 k-points): 19 s on 16 vCPUs (AMD EPYC).", "r²SCAN+rVV10 single point with density of states (12 atoms, 60 k-points, 480-point k-mesh for the density of states): 32 s on 4 vCPUs (AMD EPYC 9R45).", "r²SCAN+rVV10+SOC single point with density of states (12 atoms, 60 k-points, 480-point k-mesh for the density of states): 4 s on one H100 GPU.", "Together these used 48 vCPU-minutes and 8 s of an H100."]}}